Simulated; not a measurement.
{"formula": "PaVSiO6", "space_group": "P312", "property": "electric field gradients and quadrupole couplings", "method": {"name": "r²SCAN", "program": "dft", "known_error": "In our tests on 74 crystals, none a known magnet or with a U, 83 quadrupole couplings lay typically 10% from the measured ones, but small ones can be far off, and in four salts with nearly degenerate d orbitals Fe's Mössbauer splittings were mostly 1.6 to 3 times too large."}, "notes": ["The gradients are for atoms at rest. Vzz is the tensor's principal value of largest size. A coupling is the size of eQVzz/h, for the isotope's tabulated quadrupole moment Q (Stone, IAEA, INDC(NDS)-0833, 2021).", "Spin–orbit coupling is left out, which can move the gradients at and beside Pa. In our tests it moved some heavy elements' by next to nothing, and Bi's in Bi₂Se₃ by over half.", "The gradients are those of the magnetic state, whose order, uneven filling of the orbitals or slight distortion can give a site a gradient or an asymmetry that the structure's symmetry forbids. Where it makes a site's atoms differ, the largest is given. An NQR line leaves out the hyperfine field of that order, which would split it.", "The remaining notes are on the crystal's structure and ground state.", "Few compounds of Pa have been made, so a missing competing phase is likelier than usual.", "r²SCAN can choose the wrong magnetic order, or give one to a crystal that really has none."], "caution": "Some of these results are doubtful; see the notes after them.", "values": {"sites": {"Pa": {"Vzz_1e21_V_per_m2": null}, "V": {"Vzz_1e21_V_per_m2": 9.67, "asymmetry": 0.01, "Vzz_axis": "along c", "isotope": "51V", "quadrupole_coupling_size_MHz": 12.2, "highest_NQR_line_MHz": 2.61}, "Si": {"Vzz_1e21_V_per_m2": 0.1, "asymmetry": 0.04}, "O": {"Vzz_1e21_V_per_m2": -4.61, "asymmetry": 0.87, "isotope": "17O", "quadrupole_coupling_size_MHz": 2.85, "highest_NQR_line_MHz": 0.77}}}, "structure": {"cell": {"a": 4.931, "c": 4.697}, "sites": [["Pa", "1a", 0, 0, 0], ["V", "1d", "1/3", "2/3", 0.5], ["Si", "1f", "2/3", "1/3", 0.5], ["O", "6l", 0.371, 0.0293, 0.7164]], "relaxed_in": "r²SCAN", "starting_structure": "a calculated one from the Alexandria database"}, "ground_state": {"method": "r²SCAN", "program": "dft", "energy_above_hull_meV_per_atom": 95, "magnetic_order": "antiferromagnetic"}, "notes_on_the_results": {"notes": ["In 10²¹ V/m², Vzz comes out as −37.7 (asymmetry 0.00) at Pa. That isn't given as a value, since the f shell may be partly filled, and this calculation can't be relied on for which of its orbitals are filled.", "By Löwdin's projections, V's d orbitals hold 3.29 electrons, and dxy + dx²−y² − (dxz + dyz)/2 − dz² is +0.52, with z along the axis of Vzz. These counts move charge from anions to cations, so they compare only between sites with like neighbours, and to about 0.03 electron. A positive imbalance makes Vzz more positive, but uneven p orbitals, which aren't counted, often outweigh it.", "Where the asymmetry is near 1, Vzz's sign and axis say little.", "The remaining notes are on the crystal's structure and ground state.", "Without a U, the gap in r²SCAN of a compound with moments on an open d shell can be several times too narrow."]}, "run_times": {"this_property": ["r²SCAN single point with electric field gradients (36 atoms, 128 k-points, spin-polarised): 56 s on 16 vCPUs (AMD EPYC).", "r²SCAN single point (36 atoms, 128 k-points, spin-polarised): 3.8 min on 16 vCPUs (Intel Xeon).", "Together these used 76 vCPU-minutes."]}}